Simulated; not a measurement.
{"formula": "Mg2Ga2SeS4", "space_group": "P-3m1", "property": "lattice thermal conductivity", "of": {"temperature_K": 600}, "method": {"name": "the phonons' Boltzmann equation with three-phonon, four-phonon and isotope scattering, and wave-like tunnelling between branches, on forces from r²SCAN+rVV10", "program": "The DFT code, phono3py 4.13 and FourPhonon 1.3, with our own scripts for the force constants", "known_error": "In our test of r²SCAN+rVV10 near 300 K on 14 crystals of layers or chains, and none of molecules, it was typically a factor of 1.4 from the measured value, and mostly too high."}, "notes": ["The crystal is taken as perfectly ordered, and any mixing of its elements on one kind of site, as in a solid solution, would usually lower the conductivity, and greatly if their masses differ widely.", "The conductivity is a mean over directions, for the perfect lattice as it is at 0 K, whether or not that survives to this temperature.", "The force constants were fitted to the forces in 100 randomly displaced supercells, with Born charges found by perturbation theory with r²SCAN.", "The strongest bonds set the cubic forces' share, which says little of a loosely held atom.", "The carriers' medians are weighted by the heat that each mode carries, and that of the free path needn't be the product of the other two. These medians follow whichever modes still carry the heat, so more scattering can raise them.", "Branches are counted from the lowest at each wavevector.", "The phonons' mesh has 867 wavevectors, and a listed mode's share of the heat is that of all its equivalent wavevectors together. The modes nearest Γ also stand for the longer waves that the mesh misses, so their shares, and those of the lowest frequencies, depend on the mesh.", "Tunnelling between branches is in the conductivity, and is left out of the shares of the heat and of the medians.", "An element's sites are numbered in the order in which the structure lists them.", "Wavevectors q are in the reciprocal axes of the conventional cell."], "caution": "Some of these results are doubtful; see the notes after them.", "structure": {"cell": {"a": 3.734, "c": 15.343}, "sites": [["Mg", "2d", "1/3", "2/3", 0.1056], ["Ga", "2d", "1/3", "2/3", 0.6661], ["Se", "1a", 0, 0, 0], ["S", "2d", "1/3", "2/3", 0.3971], ["S", "2d", "1/3", "2/3", 0.8084]], "relaxed_in": "r²SCAN+rVV10", "starting_structure": "a calculated one, made by putting other elements into a structure from the Materials Project or the Crystallography Open Database and relaxing it with the learned potential PET-OMat"}, "values": {"conductivity_W_per_m_K": 4.3, "conductivity_by_axis_W_per_m_K": {"a": 6.0, "b": 6.0, "c": null}, "isotopically_pure_conductivity_W_per_m_K": 4.4, "conductivity_in_100_nm_grains_W_per_m_K": 3.3, "frequency_below_which_heat_is_carried_in_100_nm_grains_cm-1": {"50%": 83, "90%": 133}, "percent_of_heat_by_the_lowest_three_branches_in_100_nm_grains": 47, "lattice_thermal_diffusivity_mm2_per_s": 2.2, "isochoric_heat_capacity_MJ_per_m3_K": 1.96, "heat_carriers": {"median_free_path_nm": 20, "median_speed_km_per_s": 2.6, "median_lifetime_ps": 6.9, "percent_of_heat_capacity_that_carries_half_the_heat": 1.9}, "frequency_below_which_heat_is_carried_cm-1": {"50%": 71, "90%": 125}, "percent_of_heat_by_frequency_cm-1": {"0 to 20": 7, "20 to 40": 22, "40 to 60": 13, "60 to 80": 17, "80 to 100": 18, "100 to 120": 12, "120 to 140": 5, "140 to 160": 2, "over 160": 4}, "percent_of_heat_by_branch": {"1": 18, "2": 18, "3": 18, "4": 13, "5": 6, "6": 8, "7 to 27": 18}, "modes_that_carry_the_most_heat": [{"branch": 3, "at": "q = (1/17, 0, 0)", "equivalent_wavevectors": 6, "frequency_cm-1": 35, "speed_km_per_s": 5.6, "lifetime_ps": 27, "percent_of_heat": 5.1}, {"branch": 2, "at": "q = (1/17, 0, 0)", "equivalent_wavevectors": 6, "frequency_cm-1": 20, "speed_km_per_s": 3.1, "lifetime_ps": 52, "percent_of_heat": 3.2}, {"branch": 3, "at": "q = (1/17, 0, 1/3)", "equivalent_wavevectors": 6, "frequency_cm-1": 38, "speed_km_per_s": 4.5, "lifetime_ps": 22, "percent_of_heat": 3.0}, {"branch": 3, "at": "q = (0, 1/17, 1/3)", "equivalent_wavevectors": 6, "frequency_cm-1": 38, "speed_km_per_s": 4.5, "lifetime_ps": 18, "percent_of_heat": 2.6}, {"branch": 4, "at": "q = (1/17, 1/17, 1/3)", "equivalent_wavevectors": 12, "frequency_cm-1": 57, "speed_km_per_s": 3.5, "lifetime_ps": 20, "percent_of_heat": 2.5}, {"branch": 1, "at": "q = (1/17, 0, 0)", "equivalent_wavevectors": 6, "frequency_cm-1": 14, "speed_km_per_s": 2.7, "lifetime_ps": 50, "percent_of_heat": 2.5}, {"branch": 1, "at": "q = (0, 1/17, 1/3)", "equivalent_wavevectors": 6, "frequency_cm-1": 25, "speed_km_per_s": 2.7, "lifetime_ps": 39, "percent_of_heat": 2.0}, {"branch": 2, "at": "q = (0, 1/17, 1/3)", "equivalent_wavevectors": 6, "frequency_cm-1": 25, "speed_km_per_s": 2.1, "lifetime_ps": 42, "percent_of_heat": 1.4}], "heat_capacity_weighted_anharmonic_linewidth_percent_of_frequency": 3.6, "cubic_forces_at_classical_thermal_displacements_percent_of_harmonic": 27, "four_phonon_percent_of_heat_carrying_phonons_scattering": 12, "tunnelling_percent_of_conductivity": 6}, "ground_state": {"method": "r²SCAN+rVV10", "program": "dft", "energy_above_hull_meV_per_atom": 42, "magnetic_order": "none"}, "notes_on_the_results": {"notes": ["The lowest value by direction isn't settled, since much of it is tunnelling between modes, which this method overestimates across weakly bound layers or chains. So only the highest counts as a value.", "The conductivity would be 15% higher without four-phonon scattering, and 4% lower in the relaxation-time approximation.", "Our own correction for the longest sound waves, which phono3py's mesh samples poorly, gives 9% of the conductivity.", "The grains' walls are taken to scatter every phonon. The conductivity in grains includes 0.24 W/(m K) of tunnelling, which was calculated again with the walls' scattering added to the modes' widths.", "Tunnelling isn't calculated again for the mean values without four-phonon scattering and with one isotope of each element, but is held at 0.24 W/(m K).", "By the fitted force constants, the lowest optical mode at Γ is 43 cm⁻¹, moving the atoms mostly perpendicular to c, with 68% of its kinetic energy on Ga and 31% on S (28% on S1); and the lowest mode of the waves that double the cell, at A, is 18 cm⁻¹, moving the atoms mostly perpendicular to c, with 32% of its kinetic energy on S (19% on S2 and 13% on S1), 29% on Ga, 24% on Se and 15% on Mg. Under 40 cm⁻¹ the fit can be off by tens of cm⁻¹, and can hide a weak instability. A mode can be low because its atoms are heavy, so these shares needn't show which atom is held most loosely.", "A separate calculation of its harmonic spectrum, by frozen waves, found no imaginary mode at its own wavevectors.", "The remaining notes are on the crystal's structure and ground state.", "At its size, the gap in r²SCAN+rVV10 is typically 20 to 40% too narrow, by our tests, and can be under half the real one."]}, "run_times": {"this_property": ["Drawing of randomly displaced supercells: 1 s on 4 vCPUs (AMD EPYC).", "r²SCAN+rVV10 single point, 92 runs: from 5 s (45 atoms, 6 k-points) to 21 s (36 atoms, 18 k-points) on 16 vCPUs (AMD EPYC), summing to 15 min.", "r²SCAN+rVV10 single point, 12 runs (27 atoms): from 12 s (9 k-points) to 20 s (10 k-points) on 4 vCPUs (AMD EPYC), summing to 3.3 min.", "r²SCAN DFPT permittivity and Born charges with their ground state (9 atoms, 144 k-points, 432-point k-mesh for the density and further k-points of its own for the field's response): 70 s on 4 vCPUs (AMD EPYC 9R45).", "phono3py and FourPhonon, phonon Boltzmann transport with three-phonon scattering and randomly sampled four-phonon processes, after a fit of force constants to given forces (9 atoms, 867 three-phonon q-points): 6.0 min on 16 vCPUs (AMD EPYC).", "Together these used 6.0 vCPU-hours."]}}